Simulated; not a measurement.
{"formula": "Sr3Pd4Ge4", "space_group": "I-43m", "property": "plasma frequency and Fermi velocity", "method": {"name": "r²SCAN", "program": "The DFT code and BoltzTraP2 26.3.1", "known_error": "In our tests on 28 metals, its plasma frequencies missed the measured ones by 13% in the median and were mostly too high, most of all in the magnets Fe and FeSn, at 1.7 and 2.6 times the measured."}, "notes": ["BoltzTraP2 interpolated the bands from 104 irreducible k-points. The sums over the Fermi surface are at 300 K, without spin–orbit coupling. The plasma frequency is Drude's, unscreened. All electrons are taken to have one mean free path λ, which isn't calculated. Correlations that make electrons heavier are left out."], "values": {"plasma_frequency_eV": 3.46, "rms_fermi_velocity_1e5_m_per_s": 4.25, "resistivity_times_mean_free_path_1e-16_ohm_m2": 18.7}, "structure": {"cell": {"a": 7.849}, "sites": [["Sr", "6b", 0, 0.5, 0.5], ["Pd", "8c", 0.1402, 0.1402, 0.1402], ["Ge", "8c", 0.3174, 0.3174, 0.3174]], "relaxed_in": "r²SCAN", "starting_structure": "a calculated one from the Alexandria database"}, "ground_state": {"method": "r²SCAN", "program": "dft", "energy_above_hull_meV_per_atom": 80, "magnetic_order": "none"}, "notes_on_the_results": {"notes": ["On their own k-mesh, these sums have 0.56 states per eV and atom at the Fermi level.", "The remaining notes are on the crystal's structure and ground state.", "The crystal lies 80 meV per atom above another structure of this formula, one from OQMD in space group Immm."]}, "run_times": {"this_property": ["r²SCAN single point with band energies, 2 runs (11 atoms, 6×6×6 k-mesh): 30 s (bands at 20 k-points) and 41 s (bands at 47 k-points) on 4 vCPUs (Intel Xeon).", "r²SCAN single point with band energies, 3 runs (11 atoms, 6×6×6 k-mesh): from 20 s (bands at 104 k-points) to 73 s (bands at 320 k-points) on 16 vCPUs, summing to 1.9 min.", "BoltzTraP2, band interpolation and Boltzmann transport, 3 runs (11 atoms, 5 bands): from 3 s (20 irreducible k-points) to 4 s (104 irreducible k-points) on 4 vCPUs (AMD EPYC), summing to 10 s.", "Together these used 36 vCPU-minutes."]}}